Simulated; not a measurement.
{"title": "Solution and diffusion of N in amorphous Ti₄₇N₃₃O₂₀", "host": "amorphous Ti₄₇N₃₃O₂₀", "guest": "N", "method": "Plane-wave PAW DFT in VASP 6.6.1, as means over periodic cells of 100 to 120 atoms that learned potentials quenched. The learned potential PET-MAD-S 1.6 mapped the guest's sites and hops. r²SCAN chose among them, and relaxed the lowest site and the highest saddle. PBEsol and RPBE are single points on those structures, scaled to their own volumes of the host, and may themselves prefer others. The searches, relaxations and vibrations used 400 eV, the k-point (¼, ¼, ¼), Gaussian smearing of 0.15 eV and, for most elements, cheaper PAW files. The final single points used 500 eV, a shifted 2×2×2 mesh and smearing of 0.1 eV, extrapolated to none, with the files N_GW_new, O_GW_new, Ti_sv. Atoms were moved without spin. r²SCAN's final run was repeated from starting moments for the glass alone, and for another structure if that or a rough test of its own gained over 0.01 eV. The lower counts, and the other methods have no spin. r²SCAN favours moments, so a few μB in a cell needn't mean that the real glass is magnetic. The potential's own forces on the glass alone were subtracted from it, and we added weak springs against the glass's rearrangements, which it puts too low. Sites and tops were ranked by DFT's single points, less the potential's estimate of their further relaxation, and it also chose the steps of DFT's relaxations. The highest saddle was converged on DFT's forces, has a negative curvature along its mode, and was relaxed to both sides. The energies of the other sites and tops are r²SCAN's single points at structures that the potential relaxed, and so are too high, and can lie over the converged saddle. The chain's neighbours and jumps are all the potential's, and its sample of places is spread evenly over the potential's ranking.", "lab_check": "This sort of case hasn't been checked against measurements. For H in metallic glasses, the same calculation mostly gave barriers that were too high, by 30 to 80%, and too low a D.", "known_errors": "Six cells with H, O or F were repeated in r²SCAN in four ways: on a 3×3×3 mesh, at 600 eV with more exact PAW files, relaxed on the final settings, and in a second program (our DFT code). The activation energy of diffusion moved by at most 0.08 eV or 6%, and the solution energy by at most 0.03 eV or 14% for H, and 0.11 eV or 3% for O and F. The search can err by more. A harder map, from another seed, changed neither energy in three cells with H. In six with O or F it left the solution energy alone, and changed the activation energy by −7 to +3%, or once by −13% through a fall of the glass's own. In three with Cl it moved the solution energy by −0.9 to +0.2 eV (up to 70%), and the activation energy by −8 to +39%. Relaxing four more sites in DFT gave a lower total energy in 2 of 12 cells with O or F, by 8 and 24% of the activation energy, perhaps through falls of the glass's own. No other guest had these tests. They came before a further search, with the guest in each host atom's place, which a cell names if it had it. Between the cells of one glass, the activation energy of diffusion has a standard deviation of about 15%. The solution energy's is 0.06 eV for H in alloys and 0.2 eV in nitrides and carbides (of a typical 0.4 eV), 0.2 to 0.3 eV for N, O and F (about 10%), 0.3 to 0.4 eV for B, C and Cl (35 to 50%), and 0.2, 0.45 and 0.7 eV for He, S and Ar (about 20%). Br's is 0.7 eV, as large as its typical value. A smaller difference between two hosts may be chance.", "the_host": {"cells": "3 periodic cells with no surface, chosen from four or five for a low energy and no strong Bragg peak, though so small a cell can be partly ordered or demixed. Learned potentials quenched them from the melt (NEP89, under 1 GPa, at about 400 K/ps; PET-MAD-S 1.6 at about 700 K/ps), with springs to keep hot anions from pairing. The learned PET-MAD-S 1.6 annealed each briefly and kept whichever of 400 or more local disturbances, swaps of unlike atoms among them, lowered it, and r²SCAN relaxed it to about zero stress, in our DFT code, which also gave its density and modulus. Such a glass can still settle further, and a deposited film can be more porous, less pure or crystalline.", "atoms_in_a_cell": {"N": 40, "O": 24, "Ti": 56}, "density_g_cm3": 4.66, "rough_bulk_modulus_GPa": 180.0}, "definitions": "The guest is one added, neutral atom in a cell of fixed size. No atom is taken out, so a slow reaction with the film could end lower. Its solution energy is that of the lowest site found, over the glass and one atom's share of N₂ gas, in the same method. The activation energy of permeation is that of the highest saddle on the lowest chain of hops found that repeats without end, in whichever direction is easiest, from the same zero, and can be negative. That of diffusion is the difference of the two. Both are for a dilute guest that has found the lowest site, with no pores, surfaces or other guests, and none of the three includes vibrations. A chain restores the glass once in each period, so any easier way that leaves it changed, as by trading places with its atoms, is missed. Sites at which the potential shows that the glass has had a fall of its own aren't used. Where DFT still finds that the glass's moves at the site or the saddle lower it without the guest, that energy counts from the lower glass. The guest's own damage can hide such a fall, and none is taken out of the total energies of the chain and the other places. Vibrations are the guest's own, harmonic, with the host held, and at the saddle the two highest count. All three can be real there, since the unstable mode also moves the host. A zero-point term is to be added to its energy. D can be off by several orders of magnitude, and by most when cold. It's the chain's mean squared jump times the quantum harmonic rate from the lowest site over the highest saddle, with no tunnelling, no other sites filled and no other saddles. Its mean over the cells is geometric. A partial volume comes from the rise in pressure and the host's rough bulk modulus, and so does the estimated change at a relaxed volume, which isn't included in any value. Neighbours are at most 15% farther than the nearest atom, or 28% once each distance is divided by the sum of the two covalent radii. atoms_near gives the x, y and z from the guest, in Å, of the atoms within 3.4 Å. Charges are Bader's.", "means_over_the_cells": {"solution_energy_eV": {"r²SCAN": -2.67, "PBEsol": -2.5, "RPBE": -1.64}, "activation_energy_of_permeation_eV": {"r²SCAN": 1.04, "PBEsol": 1.1, "RPBE": 1.44}, "activation_energy_of_diffusion_eV": {"r²SCAN": 3.83, "PBEsol": 3.69, "RPBE": 3.29}, "zero-point_terms_eV": {"r²SCAN": {"solution_energy": 0.01, "activation_energy_of_permeation": 0.01, "activation_energy_of_diffusion": 0.0}}, "log10_of_D_in_m²_per_s": {"25 °C": {"r²SCAN": -71.8, "PBEsol": -69.3, "RPBE": -62.6, "spread": 9.2}, "100 °C": {"r²SCAN": -58.7, "PBEsol": -56.8, "RPBE": -51.4, "spread": 7.3}, "400 °C": {"r²SCAN": -35.6, "PBEsol": -34.5, "RPBE": -31.5, "spread": 4.1}}, "log10_of_the_ideal_gas's_pressure_in_bar_that_half_fills_the_lowest_site": {"25 °C": {"r²SCAN": -82.0, "PBEsol": -76.3, "RPBE": -47.2, "spread": 34.8}, "100 °C": {"r²SCAN": -63.7, "PBEsol": -59.2, "RPBE": -35.9, "spread": 27.8}, "400 °C": {"r²SCAN": -31.5, "PBEsol": -29.0, "RPBE": -16.1, "spread": 15.4}}}, "methods_agree_on_the_sign_of": {"solution_energy": true, "activation_energy_of_permeation": true}, "methods'_spread_as_a_%_of_the_activation_energy_of_diffusion": 14, "by_cell": {"cell 1": {"search": "On the potential, 220 starts, 100 shakes of the lower sites and 708 rough paths gave sites at 149 places over 1 Å apart, and 57 saddles. No saddles were found to join 38 of the paths that were refined, which count by their highest points. Of its 290 minima, 3 weren't used, as the glass there had made a move that, on the potential, also lowers it without the guest. In its further search for the lowest site, 1689 starts had the guest in a host atom's place, and that atom in a hole beside it.", "activation_energy_of_permeation_eV": {"r²SCAN": 1.31, "PBEsol": 1.05, "RPBE": 1.56}, "activation_energy_of_diffusion_eV": {"r²SCAN": 4.03, "PBEsol": 3.5, "RPBE": 3.24}, "r²SCAN": {"lowest_site": {"charge_e": -1.71, "cell's_moment_μB": {"with_the_guest": 2.17, "glass_alone": 2.0}, "wavenumbers_per_cm": "383, 461, 569", "partial_volume_Å³": -3.1, "estimated_change_at_a_relaxed_volume_eV": -0.04, "host's_largest_move_Å": "Ti 3.96", "without_the_guest": "the glass relaxes to another state, at +0.21 eV on the searches' settings, and with only some of those moves to one at -0.16"}, "highest_saddle": {"neighbours_Å": "N 1.36, Ti 1.86, Ti 2.07", "charge_e": -0.96, "cell's_moment_μB": {"with_the_guest": 0.99, "glass_alone": 1.11}, "wavenumbers_per_cm": "45i, 473, 974", "partial_volume_Å³": 7.6, "estimated_change_at_a_relaxed_volume_eV": -0.01, "host's_largest_move_Å": "Ti 1.57", "without_the_guest": "the glass relaxes to another state, at -0.12 eV on the searches' settings"}, "total_energies_over_the_lowest_site's_on_the_searches'_settings_eV": {"an_even_sample_of_the_places": [["4 Ti", 1.62], ["4 Ti", 2.46], ["5 Ti", 3.68], ["1 N, 3 Ti", 4.18], ["1 N, 3 Ti", 4.52], ["1 N, 4 Ti", 4.43], ["1 N, 3 Ti", 5.1], ["1 N, 4 Ti", 5.26], ["1 N, 2 Ti", 5.58], ["1 O, 5 Ti", 6.16]], "one_period_of_the_chain": [{"from": "1 N, 3 Ti", "site_eV": 4.05, "jump_Å": 1.1, "through": "1 N, 2 Ti", "converged_saddle_eV": 4.03}, {"from": "1 N, 3 Ti", "site_eV": 3.91, "jump_Å": 0.1, "through": "1 N, 3 Ti", "top_eV": 4.26}, {"from": "1 N, 3 Ti", "site_eV": 3.92, "jump_Å": 1.2, "through": "1 N, 4 Ti", "top_eV": 4.41}, {"from": "4 Ti", "site_eV": 2.46, "jump_Å": 2.2, "through": "4 Ti", "top_eV": 3.69}, {"from": "4 Ti", "site_eV": 3.21, "jump_Å": 2.3, "through": "3 Ti", "rough_path's_top_eV": 3.6}, {"from": "3 Ti", "site_eV": 2.33, "jump_Å": 2.5, "through": "3 Ti", "rough_path's_top_eV": 3.45}, {"from": "3 Ti", "site_eV": 1.73, "jump_Å": 0.1, "saddle": "none on the potential"}, {"from": "3 Ti", "site_eV": 1.82, "jump_Å": 0.1, "through": "3 Ti", "top_eV": 1.96}, {"from": "3 Ti", "site_eV": 1.98, "jump_Å": 0.1, "saddle": "none on the potential"}, {"from": "3 Ti", "site_eV": 1.99, "jump_Å": 0.7, "through": "3 Ti", "top_eV": 3.73}, {"from": "3 Ti", "site_eV": 3.63, "jump_Å": 1.4, "through": "2 Ti", "top_eV": 4.44}, {"from": "4 Ti", "site_eV": 3.85, "jump_Å": 2.1, "through": "2 Ti", "rough_path's_top_eV": 3.96}, {"from": "4 Ti", "site_eV": 3.35, "jump_Å": 1.4, "through": "4 Ti", "rough_path's_top_eV": 3.28}, {"from": "5 Ti", "site_eV": 2.51, "jump_Å": 0.1, "through": "5 Ti", "top_eV": 2.48}, {"from": "5 Ti", "site_eV": 2.25, "jump_Å": 0.0, "through": "5 Ti", "top_eV": 2.26}, {"from": "5 Ti", "site_eV": 2.26, "jump_Å": 1.5, "through": "3 Ti", "rough_path's_top_eV": 3.25}, {"from": "4 Ti", "site_eV": 2.75, "jump_Å": 2.1, "through": "1 N, 4 Ti", "rough_path's_top_eV": 3.8}, {"from": "1 N, 4 Ti", "site_eV": 3.56, "jump_Å": 1.2, "through": "1 N, 3 Ti", "top_eV": 3.53}, {"from": "1 N, 4 Ti", "site_eV": 3.34, "jump_Å": 1.7, "through": "1 N, 4 Ti", "top_eV": 3.81}, {"from": "5 Ti", "site_eV": 1.62, "jump_Å": 1.4, "saddle": "none on the potential"}, {"from": "5 Ti", "site_eV": 3.12, "jump_Å": 0.6, "through": "1 N, 5 Ti", "top_eV": 4.13}, {"from": "1 N, 4 Ti", "site_eV": 3.75, "jump_Å": 2.1, "through": "1 N, 4 Ti", "converged_saddle_eV": 4.02}, {"from": "1 N, 4 Ti", "site_eV": 4.06, "jump_Å": 0.4, "through": "1 N, 4 Ti", "top_eV": 4.08}, {"from": "1 N, 4 Ti", "site_eV": 3.88, "jump_Å": 0.4, "through": "1 N, 3 Ti", "top_eV": 4.12}]}}}, "cell 2": {"search": "On the potential, 220 starts, 100 shakes of the lower sites and 333 rough paths gave sites at 143 places over 1 Å apart, and 32 saddles. No saddles were found to join 9 of the paths that were refined, which count by their highest points. In its further search for the lowest site, 1698 starts had the guest in a host atom's place, and that atom in a hole beside it.", "solution_energy_eV": {"r²SCAN": -2.87, "PBEsol": -2.73, "RPBE": -2.01}, "activation_energy_of_permeation_eV": {"r²SCAN": 0.76, "PBEsol": 1.15, "RPBE": 1.32}, "activation_energy_of_diffusion_eV": {"r²SCAN": 3.63, "PBEsol": 3.88, "RPBE": 3.34}, "r²SCAN": {"highest_saddle": {"neighbours_Å": "Ti 1.87, Ti 1.90, Ti 1.97", "charge_e": -1.45, "cell's_moment_μB": {"with_the_guest": 0.0, "glass_alone": 0.0}, "wavenumbers_per_cm": "106, 546, 759", "partial_volume_Å³": 7.0, "estimated_change_at_a_relaxed_volume_eV": 0.0, "host's_largest_move_Å": "O 1.54", "without_the_guest": "the glass relaxes to another state, at -0.10 eV on the searches' settings", "atoms_near": "Ti 1.22 -1.19 -0.76; Ti -0.42 1.85 0.08; Ti -1.78 -0.83 0.12; O -0.58 -2.28 -0.50; N -2.10 0.95 -1.08; N 2.71 0.22 -0.30; N -1.96 -0.11 2.00; O 1.02 2.49 -0.98; Ti -0.94 0.32 -2.70; O 0.17 2.21 1.92; Ti -0.34 -0.13 2.98; O 1.56 -0.45 2.59; O 1.84 -2.48 0.55; Ti 2.20 1.17 -2.02"}, "total_energies_over_the_lowest_site's_on_the_searches'_settings_eV": {"an_even_sample_of_the_places": [["4 Ti", 1.36], ["5 Ti", 2.54], ["4 Ti", 2.79], ["1 N, 4 Ti", 4.02], ["1 N, 4 Ti", 4.15], ["1 N, 4 Ti", 4.52], ["1 N, 3 Ti", 4.78], ["1 N, 3 Ti", 5.19], ["1 O, 4 Ti", 5.39], ["1 O, 3 Ti", 6.34]], "one_period_of_the_chain": [{"from": "4 Ti", "site_eV": 2.58, "jump_Å": 2.1, "through": "3 Ti", "converged_saddle_eV": 3.59}, {"from": "4 Ti", "site_eV": 2.06, "jump_Å": 0.1, "through": "3 Ti", "top_eV": 3.3}, {"from": "3 Ti", "site_eV": 2.81, "jump_Å": 1.0, "through": "3 Ti", "rough_path's_top_eV": 3.41}, {"from": "3 Ti", "site_eV": 3.08, "jump_Å": 1.2, "through": "3 Ti", "top_eV": 3.19}, {"from": "4 Ti", "site_eV": 2.79, "jump_Å": 1.5, "through": "3 Ti", "top_eV": 2.77}, {"from": "4 Ti", "site_eV": 1.36, "jump_Å": 3.1, "through": "3 Ti", "top_eV": 2.28}, {"from": "5 Ti", "site_eV": 0.26, "jump_Å": 2.6, "through": "3 Ti", "top_eV": 3.57}, {"from": "5 Ti", "site_eV": 2.02, "jump_Å": 0.1, "through": "5 Ti", "top_eV": 2.04}, {"from": "5 Ti", "site_eV": 2.0, "jump_Å": 1.2, "through": "4 Ti", "top_eV": 2.66}]}}}, "cell 3": {"search": "On the potential, 220 starts, 100 shakes of the lower sites and 607 rough paths gave sites at 140 places over 1 Å apart, and 28 saddles. No saddles were found to join 16 of the paths that were refined, which count by their highest points. In its further search for the lowest site, 1693 starts had the guest in a host atom's place, and that atom in a hole beside it.", "solution_energy_eV": {"r²SCAN": -2.43, "PBEsol": -2.33, "RPBE": -1.24}, "no_activation_energy": "DFT converged no saddle at the highest top of the lowest chain. r²SCAN's single point at the potential's structure for that top lies 4.35 eV over the lowest site, in total energy on the searches' settings.", "r²SCAN": {"lowest_site": {"charge_e": -1.73, "cell's_moment_μB": {"with_the_guest": 0.0, "glass_alone": 0.0}, "wavenumbers_per_cm": "385, 432, 486", "partial_volume_Å³": -9.8, "estimated_change_at_a_relaxed_volume_eV": -0.05, "host's_largest_move_Å": "O 3.70", "without_the_guest": "the glass relaxes to another state, at +0.57 eV on the searches' settings, and with only some of those moves to one at -0.30"}, "total_energies_over_the_lowest_site's_on_the_searches'_settings_eV": {"an_even_sample_of_the_places": [["4 Ti", 1.48], ["5 Ti", 2.71], ["5 Ti", 2.96], ["1 N, 3 Ti", 3.46], ["1 N, 5 Ti", 3.86], ["1 N, 4 Ti", 4.23], ["1 O, 5 Ti", 4.59], ["1 N, 5 Ti", 4.53], ["1 N, 3 Ti", 5.27], ["1 O, 3 Ti", 5.6]]}}}}, "doubts": ["The chain is one on which the added N atom itself travels. Trading places with the host's own N wasn't searched, and may be easier.", "Some of these results are doubtful; see the notes after them."], "notes_on_the_results": {"doubts": ["In cell 1, some or all of the glass's moves at the lowest site lead, without the guest, to a state 0.07 eV lower in r²SCAN. That energy counts from the lower glass, and the values that rest on it are unsure by as much.", "In cell 1, some or all of the glass's moves at the highest saddle lead, without the guest, to a state 0.12 eV lower in r²SCAN. That energy counts from the lower glass, and the values that rest on it are unsure by as much.", "In cell 1, the guest at another site set off a fall of the glass's own, of 0.51 eV in r²SCAN on the searches' settings, so this cell isn't fully settled. Counted from that lower glass, the site was less deep. That glass's own saddles weren't calculated, so the activation energies are unsure by about as much as the fall.", "In cell 1, at the lowest site one of the host's Ti atoms has moved 4.0 Å, to another place. The search can miss lower sites of that sort, and the way to this one wasn't calculated.", "In cell 1, DFT didn't join one of the chain's converged saddles to both sites of its hop, so that hop may have a higher one.", "In cell 2, some or all of the glass's moves at the highest saddle lead, without the guest, to a state 0.12 eV lower in r²SCAN. That energy counts from the lower glass, and the values that rest on it are unsure by as much.", "In cell 2, at the lowest site one of the host's N atoms has moved 3.4 Å, to another place. The search can miss lower sites of that sort, and the way to this one wasn't calculated.", "In cell 3, some or all of the glass's moves at the lowest site lead, without the guest, to a state 0.33 eV lower in r²SCAN. That energy counts from the lower glass, and the values that rest on it are unsure by as much.", "In cell 3, at the lowest site one of the host's O atoms has moved 3.7 Å, to another place. The search can miss lower sites of that sort, and the way to this one wasn't calculated.", "The mean activation energies are over only 2 of the 3 cells."]}, "run_times": ["r²SCAN relaxation of the glass alone, in VASP, 3 runs (120 atoms): 713 to 807 s each on 16 vCPUs (AMD EPYC, Intel Xeon).", "a map of the guest's sites and hops on the learned potential PET-MAD-S 1.6, 3 runs (121 atoms): 4,655 to 16,300 s each on 32 vCPUs (AMD EPYC, Intel Xeon).", "r²SCAN single points, relaxations and vibrations at the guest's sites, in VASP, 7 runs (121 atoms): 612 to 4,101 s each on 32 vCPUs (AMD EPYC, Intel Xeon).", "final r²SCAN single point without spin, in VASP, 17 runs (120 to 121 atoms): 966 to 3,077 s each on 32 vCPUs (AMD EPYC, Intel Xeon).", "final r²SCAN single point with spin, in VASP, 10 runs (120 to 121 atoms): 1,710 to 3,778 s each on 32 vCPUs (AMD EPYC, Intel Xeon).", "r²SCAN single points with and without spin, in VASP, 14 runs (120 to 121 atoms): 649 to 1,971 s each on 16 vCPUs (AMD EPYC, Intel Xeon).", "final PBEsol single point without spin, in VASP, 17 runs (120 to 121 atoms): 370 to 617 s each on 32 vCPUs (AMD EPYC, Intel Xeon).", "final RPBE single point without spin, in VASP, 17 runs (120 to 121 atoms): 440 to 998 s each on 32 vCPUs (AMD EPYC, Intel Xeon).", "r²SCAN relaxation of the glass with its guest taken out, in VASP, 23 runs (120 atoms): 505 to 3,291 s each on 16 vCPUs (AMD EPYC, Intel Xeon).", "r²SCAN single points, saddles and vibrations along the guest's chains of hops, in VASP, 3 runs (121 atoms): 9,189 to 28,612 s each on 32 vCPUs (AMD EPYC).", "the guest in the host's atoms' places, on the learned potential PET-MAD-S 1.6, 3 runs (121 atoms): 2,813 to 4,042 s each on 32 vCPUs (AMD EPYC).", "r²SCAN single points of the guest's gas or crystal, in VASP (2 atoms): 238 s on 16 vCPUs (Intel Xeon).", "PBEsol single points of the guest's gas or crystal, in VASP (2 atoms): 214 s on 16 vCPUs (AMD EPYC).", "RPBE single points of the guest's gas or crystal, in VASP (2 atoms): 328 s on 16 vCPUs (AMD EPYC)."]}